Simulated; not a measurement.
{"formula": "Ba3GdIrO6", "space_group": "R-3c", "property": "relaxed structure and formation energy", "method": {"name": "r²SCAN", "program": "dft", "known_error": "On oxides and halides in our tests, it missed measured formation enthalpies by 0.07 eV per atom and volumes by 1% on average. Its competing phases and elements may have used any of our builds. Put on one zero, their energies agreed within 0.13 meV per atom in nine of ten, but about one magnetic run in fifty ended in another state."}, "notes": ["A learned potential took the relaxation's first steps, and DFT finished it. No distortion of lower symmetry was looked for, except any that an order of spins or orbitals brings, so the crystal may be unstable against one.", "The values with spin–orbit coupling rest on a further run, with no atom moved and the spins started along c. All the others leave it out.", "The hull is built from a list of measured and predicted phases of these elements, in the same method. Most of those were relaxed by a learned potential and then loosely by DFT, which in a few left the potential's cell as it was.", "In our tests the cohesive energies of 22 transition metals missed by 0.4 eV per atom on average, and a compound carries its elements' errors in proportion.", "The formation energy is relative to bcc Ba, ferromagnetic hcp Gd, fcc Ir and O₂ molecules.", "Our list of phases has no other structure of this formula, so none was compared.", "The gap in r²SCAN is typically 20 to 30% too narrow, by our tests.", "With spin–orbit coupling a gap in r²SCAN is usually too narrow, so it needn't be nearer the real one than the gap without.", "r²SCAN can choose the wrong magnetic order, or give one to a crystal that really has none."], "caution": "Some of these results are doubtful; see the notes after them.", "values": {"formation_energy_eV_per_atom": -2.67, "energy_above_hull_meV_per_atom": 0, "cohesive_energy_eV_per_atom": 5.79, "band_gap_eV": 2.25, "gap_is_direct": false, "least_direct_gap_eV": 2.31, "density_g_per_cm3": 7.93, "volume_Å3_per_atom": 16.32, "magnetic_order": "antiferromagnetic", "kind_of_order_is_decided_in_this_method": false, "net_moment_μB_per_formula_unit": 0.0, "formation_energy_with_spin_orbit_eV_per_atom": -2.675, "band_gap_with_spin_orbit_eV": 2.05, "dimensions_of_bonding": 3, "is_polar": false, "nearest_neighbours_Å": {"Ir–O": 2.12, "Gd–O": 2.32, "Ba–O": 2.68}, "neighbours": {"Ba": "8 O at 2.68 to 2.87 Å", "Gd": "6 O at 2.32 Å [GdO₆ trigonal prism]", "Ir": "6 O at 2.12 Å [IrO₆ octahedron, angles 86 to 94°]", "O": "1 Ir at 2.12 Å, 1 Gd at 2.32 Å and 4 Ba at 2.68 to 2.87 Å"}, "shortest_distances_of_other_pairs_Å": {"Gd–Ir": 2.93, "Ba–Ir": 3.42, "Ba–Gd": 3.79, "Ba–Ba": 3.81}, "lowest_mixture_of_other_formulas": [{"formula": "Ba2GdIrO6", "space_group": "Fm-3m", "share_of_atoms": 0.545, "formation_energy_eV_per_atom": -2.586, "structure_is_by_analogy": true}, {"formula": "BaO", "space_group": "Fm-3m", "share_of_atoms": 0.291, "formation_energy_eV_per_atom": -2.759, "structure_is_from": "the Materials Project"}, {"formula": "BaGd2O4", "space_group": "Pnma", "share_of_atoms": 0.127, "formation_energy_eV_per_atom": -3.479, "structure_is_from": "the Materials Project"}, {"formula": "Ir", "share_of_atoms": 0.036}], "energy_above_that_mixture_meV_per_atom": -14}, "structure": {"cell": {"a": 10.309, "c": 11.707}, "sites": [["Ba", "18e", 0.3675, 0, 0.25], ["Gd", "6a", 0, 0, 0.25], ["Ir", "6b", 0, 0, 0], ["O", "36f", 0.0185, 0.1698, 0.3877]], "relaxed_in": "r²SCAN", "before_relaxation": {"source": "a guess, made by putting other elements into another crystal's structure, and relaxing or resizing it with learned potentials", "space_group": "R-3c", "cell": {"a": 10.311, "c": 11.702}, "sites": [["Ba", "18e", 0.367, 0, 0.25], ["Gd", "6a", 0, 0, 0.25], ["Ir", "6b", 0, 0, 0], ["O", "36f", 0.0183, 0.1703, 0.3877]]}}, "notes_on_the_results": {"notes": ["The lowest orders that were compared lie within 1 meV per magnetic atom of each other, so in this method the crystal would order only below about 10 K, if at all, unless other pairs of spins couple more strongly.", "Through its 8 O, Ba shares faces with 4 Ba and 2 Ir, edges with 4 Ba and 3 Gd, and corners with 4 Ba, 2 Gd and 2 Ir. Through its 6 O, Gd shares faces with 2 Ir, edges with 9 Ba, and corners with 6 Ba. Through its 6 O, Ir shares faces with 6 Ba and 2 Gd, and corners with 6 Ba.", "The relaxed crystal is itself among the listed phases, one built by analogy with a form of NaBa₃IrO₆.", "The magnetic order is undecided, since the lowest states are too close to rank with confidence.", "The gap depends on the order: in r²SCAN and on the same k-points, another state, with a net moment of 7.0 μB per formula unit, has a gap that is 0.09 eV narrower.", "The band gap is indirect, from the zone-boundary point k = (0.5, 0.5, 0) to Γ. The least direct gap lies at Γ. Here k is in the reciprocal axes of the conventional cell."]}, "run_times": {"relaxation_and_ground_state": ["The learned potential PET-OMat, first guess at the structure, which DFT may not use (22 atoms): 12 s on 4 vCPUs (Intel Xeon).", "r²SCAN single point, 5 runs (spin-polarised): from 19 s (22 atoms, 3×3×3 k-mesh, light settings) to 36 s (22 atoms, 32 k-points) on 4 vCPUs (Intel Xeon), summing to 2.0 min.", "r²SCAN single point, 5 runs (spin-polarised): from 19 s (44 atoms, 8 k-points, light settings) to 40 s (22 atoms, 112 k-points) on 16 vCPUs (Intel Xeon), summing to 2.3 min.", "r²SCAN relaxation (22 atoms, 32 k-points, spin-polarised, 4 steps): 20 s on 16 vCPUs (Intel Xeon).", "r²SCAN single point with band energies, 4 runs (22 atoms, spin-polarised): from 41 s (112 k-points, bands at 27 k-points) to 49 s (112 k-points, bands at 15 k-points) on 16 vCPUs (Intel Xeon), summing to 3.0 min.", "r²SCAN+SOC single point with band energies, 2 runs (22 atoms, 3×3×3 k-mesh): 53 s (bands at 9 k-points) and 66 s (with a search for the band edges over many further k-points) on 16 vCPUs (Intel Xeon).", "Together these used 2.2 vCPU-hours."]}}